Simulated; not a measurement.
{"formula": "MgIn2Te2Se2", "space_group": "C2", "property": "Seebeck coefficient against doping and temperature", "of": {"carriers": "holes"}, "method": {"name": "Boltzmann equation at a constant relaxation time, on HSE06's bands with spin–orbit coupling, as our own script fitted them to its levels and r²SCAN's", "program": "The DFT code and BoltzTraP2 26.3.1", "known_error": "In our only tests with gaps over 1 eV in r²SCAN, on three oxides and TiCoSb, whose gaps reach 2.2 eV, it fell short of all 14 measured coefficients, typically by a third."}, "notes": ["BoltzTraP2 interpolated the bands from 264 k-points that symmetry leaves distinct, and misses further points near the edges by about 1 meV.", "Each mass is that of one parabolic band with as many holes and the same conductivity or Seebeck coefficient.", "The values without an axis are for grains of all orientations side by side. In so low a symmetry the axes are the conductivity's principal ones, which are found anew at each doping and temperature.", "While one sign of carrier conducts, the coefficient depends on how the relaxation time changes with energy, and not on its length. The second set of values has scattering in proportion to the density of states, which in doped crystals missed measurements by more, nearly always falling short, and sometimes had the wrong sign.", "Doping only moves the Fermi level in the static crystal's bands, which is crude at 10²¹ per cm³. Phonon drag and polarons are left out, and whether the crystal can be so doped or so heated isn't calculated.", "The remaining notes are on the crystal's structure and ground state.", "The gap in r²SCAN+rVV10 is typically 20 to 30% too narrow, by our tests.", "With spin–orbit coupling a gap in r²SCAN+rVV10 is usually too narrow, so it needn't be nearer the real one than the gap without."], "caution": "Some of these results are doubtful; see the notes after them.", "values": {"net_doping_per_cm3": [1e+18, 1e+19, 1e+20, 1e+21], "seebeck_coefficient_microvolt_per_K": {"300 K": [431, 244, 107, 61], "600 K": [573, 379, 209, 97], "900 K": [660, 464, 277, 122]}, "seebeck_coefficient_with_scattering_by_density_of_states_microvolt_per_K": {"300 K": [343, 160, 37, 22], "600 K": [461, 267, 99, 36], "900 K": [540, 343, 161, 53]}, "seebeck_coefficient_by_axis_microvolt_per_K": {"best conducting": {"300 K": [433, 245, 106, 62], "600 K": [573, 378, 208, 97], "900 K": [659, 462, 276, 120]}, "second": {"300 K": [434, 248, 113, 48], "600 K": [574, 379, 207, 86], "900 K": [655, 458, 270, 116]}, "third": {"300 K": [410, 225, 103, 74], "600 K": [575, 382, 224, 122], "900 K": [686, 490, 307, 157]}}, "conductivity_over_relaxation_time_1e18_per_ohm_m_s": {"300 K": [0.066, 0.63, 5.0, 35], "600 K": [0.05, 0.49, 4.4, 33], "900 K": [0.04, 0.4, 3.8, 30]}, "conductivity_over_relaxation_time_by_axis_1e18_per_ohm_m_s": {"best conducting": {"300 K": [0.15, 1.5, 12, 82], "600 K": [0.12, 1.1, 10, 77], "900 K": [0.094, 0.93, 8.8, 71]}, "second": {"300 K": [0.03, 0.29, 2.4, 16], "600 K": [0.023, 0.23, 2.1, 15], "900 K": [0.019, 0.19, 1.8, 13]}, "third": {"300 K": [0.014, 0.13, 0.86, 7.6], "600 K": [0.0093, 0.091, 0.8, 7.4], "900 K": [0.0081, 0.08, 0.77, 7.4]}}, "undoped_seebeck_coefficient_microvolt_per_K": {"900 K": -490}, "undoped_seebeck_coefficient_with_scattering_by_density_of_states_microvolt_per_K": {"900 K": -950}, "undoped_seebeck_coefficient_by_axis_microvolt_per_K": {"best conducting": {"900 K": -113}, "second": {"900 K": -742}, "third": {"900 K": -940}}, "undoped_conductivity_over_relaxation_time_1e18_per_ohm_m_s": {"900 K": 7e-05}, "undoped_conductivity_over_relaxation_time_by_axis_1e18_per_ohm_m_s": {"best conducting": {"900 K": 0.0001}, "second": {"900 K": 5.6e-05}, "third": {"900 K": 5.3e-05}}, "undoped_carriers_of_each_sign_per_cm3": {"900 K": 450000000000000.0}, "fermi_level_below_the_valence_band_top_eV": {"300 K": [-0.06, 0.0, 0.1, 0.28], "600 K": [-0.2, -0.08, 0.06, 0.27], "900 K": [-0.37, -0.19, 0.0, 0.24]}, "conductivity_mass_in_electron_masses": {"300 K": [0.43, 0.44, 0.56, 0.8], "600 K": [0.57, 0.58, 0.64, 0.85], "900 K": [0.7, 0.71, 0.74, 0.93]}, "seebeck_mass_in_electron_masses": {"300 K": [0.62, 0.65, 0.84, 2.1], "600 K": [0.93, 0.95, 1.1, 1.7], "900 K": [1.2, 1.2, 1.3, 1.5]}, "highest_power_factor_over_relaxation_time_1e10_W_per_m_K2_s": {"300 K": 13, "600 K": 32, "900 K": 48}, "doping_at_that_power_factor_per_cm3": {"300 K": 9e+20, "600 K": 7e+20, "900 K": 7e+20}, "seebeck_coefficient_at_that_power_factor_microvolt_per_K": {"300 K": 65, "600 K": 113, "900 K": 148}, "with_a_coefficient_of_at_least_100_microvolt_per_K": {"highest_power_factor_over_relaxation_time_1e10_W_per_m_K2_s": {"300 K": 5.9}, "doping_at_that_power_factor_per_cm3": {"300 K": 1e+20}, "seebeck_coefficient_at_that_power_factor_microvolt_per_K": {"300 K": 101}}, "gap_of_these_bands_eV": 1.76}, "structure": {"cell": {"a": 8.548, "b": 11.88, "c": 6.066, "beta": 133.76}, "sites": [["Mg", "2a", 0, 0, 0], ["In", "2a", 0, 0.5098, 0], ["In", "2b", 0, 0.2686, 0.5], ["Te", "4c", 0.225, 0.6492, 0.5089], ["Se", "4c", 0.2443, 0.8795, 0.9829]], "relaxed_in": "r²SCAN+rVV10", "starting_structure": "a calculated one, made by putting other elements into a structure from the Materials Project or the Crystallography Open Database and relaxing it with the learned potential PET-OMat"}, "ground_state": {"method": "r²SCAN+rVV10", "program": "dft", "energy_above_hull_meV_per_atom": 41, "magnetic_order": "none"}, "notes_on_the_results": {"notes": ["The bands are r²SCAN's, corrected by a fit to HSE06's own levels at 49 k-points. Near the edges the fit misses a point that is left out of it by about 1 meV, on average.", "The bands have a gap of 1.76 eV, against a gap of 1.44 eV in r²SCAN with spin–orbit coupling.", "Within 0.3 eV of their top, the valence bands have maxima at Γ (one valley), at the zone-boundary point k = (1, 0, −0.5) (one valley, 0.21 eV lower) and at Γ (one valley, 0.22 eV lower). Here k is in the reciprocal axes of the conventional cell. Valleys with a barrier of under 15 meV between them count as one.", "The undoped values hang on the gap, and the coefficient above all on the assumption that electrons and holes have the same relaxation time. At 900 K they hold only for a perfect crystal, since a real one's defects can outnumber so few carriers. At 900 K the coefficient can be tens of μV/K off, since the sums count no state over 18 kT from the Fermi level. At 300 and 600 K the gap is too wide for the sums to give them.", "The highest power factor is sought among the dopings of 10¹⁷ to 10²¹ per cm³ that give the coefficient the carriers' own sign, and leave the Fermi level within 0.5 eV of the gap. At 300 K its coefficient is under 100 μV/K in size, so the carriers' own conduction of heat would leave a poor thermoelectric."]}, "run_times": {"this_property": ["r²SCAN single point, 2 runs (7 atoms): 12 s (45 k-points) and 28 s (200 k-points) on 4 vCPUs (AMD EPYC).", "r²SCAN single point with band energies, 2 runs (7 atoms, 45 k-points): 16 s (bands at 20 k-points) and 34 s (bands at 109 k-points) on 4 vCPUs (AMD EPYC).", "r²SCAN+SOC single point with band energies, 4 runs (7 atoms, 45 k-points): from 12 s (bands at 8 k-points) to 59 s (bands at 97 k-points) on 16 vCPUs (Intel Xeon), summing to 2.5 min.", "r²SCAN+SOC single point with band energies (7 atoms, 45 k-points, bands at 4 k-points): 37 s on 4 vCPUs (Intel Xeon).", "Gaussian-process model of a hybrid's correction to the bands, 3 runs: 2 s each on 4 vCPUs (Intel Xeon), summing to 6 s.", "HSE06+SOC single point with band energies, 2 runs (7 atoms, 16 k-points, light settings): 1.8 min (bands at 18 k-points) and 4.7 min (bands at 23 k-points) on 16 vCPUs (Intel Xeon).", "BoltzTraP2, band interpolation and Boltzmann transport (7 atoms, 14 bands, 264 irreducible k-points): 7 s on 4 vCPUs (Intel Xeon).", "BoltzTraP2, band interpolation and search for valleys (7 atoms, 14 bands, 264 irreducible k-points): 5 s on 4 vCPUs (Intel Xeon).", "Together these used 2.6 vCPU-hours."]}}